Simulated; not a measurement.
{"material": "AgNb₀.₇₅Sb₀.₂₅O₃/SrTiO₃ on PbTiO₃(001)", "family": "junctions of perovskite oxides", "design": {"substrate": "PbTiO3", "face": "001", "first": "AgNb0.75Sb0.25O3", "second": "SrTiO3"}, "junction": "AgNb₀.₇₅Sb₀.₂₅O₃/SrTiO₃ on PbTiO₃(001)", "structure": "perovskite", "substrate": "PbTiO₃", "face": "(001)", "method": {"program": "dft", "version": "0.2.0 for most permittivities and relaxations of superlattices", "settings": "PAW at 520 eV. Each layer is relaxed in r²SCAN as a strained bulk crystal. Its band edges are those of a dielectric-dependent hybrid, which is PBE0 with its share of exact exchange set once to the inverse of the layer's electronic permittivity in r²SCAN. r²SCAN adds the shifts from a finer k-mesh and from spin–orbit coupling. The potentials at the atoms of an r²SCAN superlattice line up the two layers, whose middles are held while the interfaces relax, and the barriers are the mean of its two interfaces'."}, "check_against_measurements": {"summary": "The barrier for holes was compared with five measured junctions (Schafranek et al., 2011; Treske et al., 2015; Baniecki et al., 2017; Kim et al., 2019; Hoffmann et al., 2026), which are too few for a verdict. Two of the five are photoemission values that their authors think 0.3 and 0.4 eV too small, and two more junctions were left out since laboratories disagree. Its mean error was 0.58 eV in a value, more than the measured values' mean size of 0.34 eV, and 0.43 eV in a change between two junctions, which beats predicting no change (0.73 eV) only through one of the five. Two barriers calculated as 1.1 eV were measured as 0.16 and 0.30 eV, and one calculated as −0.54 eV as 0.15 eV. HSE06, which hadn't been chosen beforehand, did better on the same five, with 0.37 eV in a value and 0.16 eV in a change. The barrier for electrons did worse than predicting no change, with a mean error of 1.2 eV on six junctions, whose values were derived from valence offsets and gaps, or from tunnelling fits that their authors call underestimates (Kim et al., 2017 and 2019; Cho et al., 2021). Alloys and the gaps are unchecked.", "properties": {"barrier for holes": {"bar": "missed, with too few cases, an error in a change of 0.43 eV, against a bar of 0.35 and 0.73 for predicting no change, and an error in a value of 0.58 eV, against a bar of 0.17", "least_change_taken_as_resolved": "0.75 eV"}}, "failed": {"barrier for electrons": "an error in a change of 0.83 eV, against a bar of 0.13 and 0.27 for predicting no change"}}, "warnings": "An alloy is one small ordered cell, the interfaces are undoped, and the atoms don't vibrate. Whether a layer could be grown, or would relax its strain, separate or take another structure, is untested. Each bulk layer keeps a centre of inversion, so a ferroelectric is calculated unpolarised. The superlattice's free planes can polarise. In five junctions with a titanate, barring their moves in the plane changed the r²SCAN line-up by up to 0.05 eV. Relaxed in the DFT code's r²SCAN, eleven alloys' lattice constants lay from 0.1% below to 0.8% above the interpolated ones, so an alloy's strains can be out by that much. Two B cations in equal amounts are in rock-salt order, whose gap may be far from a random alloy's. The layers share an AO plane at one interface and a BO₂ plane at the other, and the barriers are the mean of the two. Those planes leave no charge even where the cations' valences differ, so any electron gas is left out.", "definitions": "The barrier for electrons is the second layer's conduction edge less the first's, and that for holes is the first's valence edge less the second's. Of the four methods, the last is the result, and the only one that the check against measurements speaks of. The substrate only sets the lattice in the plane. Strain is positive under tension, against a lattice that in an alloy is interpolated linearly between calculated ones.", "barriers_from_the_first_layer_into_the_second_eV": {"r²SCAN": {"electrons": 0.424, "holes": 0.227}, "HSE06": {"electrons": 0.642, "holes": 0.067}, "dielectric-dependent hybrid": {"electrons": 0.601, "holes": 0.225}, "that hybrid with spin–orbit coupling": {"electrons": 0.597, "holes": 0.299}}, "calculated_alignment": "straddling (type I)", "layers": [{"material": "AgNb₀.₇₅Sb₀.₂₅O₃", "is_an_ordered_model_of_an_alloy": true, "strains_along_the_cell_vectors_in_the_plane_percent": [0.31, 0.31], "principal_strains_in_the_plane_percent": [0.31, 0.31], "strain_along_the_growth_percent": -0.32, "mean_bonds_A": {"Nb–O": 1.994, "Sb–O": 1.989}, "mean_B_O_B_angles_degrees": {"in the plane": 160.9, "across the plane": 159.2}, "electronic_permittivity_r2scan": 6.31, "share_of_exact_exchange": 0.159, "orbitals_of_the_edges_r2scan": {"valence": {"O 2p": 0.421, "Ag 4d": 0.573}, "conduction": {"Nb 4d": 0.968, "Ag 4d": 0.025}}, "gap_eV": {"r²SCAN": 1.639, "HSE06": 2.658, "dielectric-dependent hybrid": 2.615, "that hybrid with spin–orbit coupling": 2.534}, "structure_before_relaxing_A": {"symbols": ["O", "O", "O", "O", "O", "O", "O", "O", "O", "O", "O", "O", "Nb", "Nb", "Nb", "Sb", "Ag", "Ag", "Ag", "Ag"], "cell": [[5.564, 0.0, 0.0], [0.0, 5.564, 0.0], [0.0, 0.0, 7.829611]], "positions": [[1.2519, 1.5301, -0.195756], [4.0339, 1.2519, 0.195756], [1.5301, 4.3121, -0.195756], [4.3121, 4.0339, 0.195756], [0.278177, 0.0, 1.957403], [2.503823, 2.782, 1.957403], [1.5301, 1.2519, 4.110562], [4.3121, 1.5301, 3.719049], [1.2519, 4.0339, 4.110562], [4.0339, 4.3121, 3.719049], [-0.278177, 0.0, 5.872209], [3.060177, 2.782, 5.872209], [0.0, 0.0, 0.0], [2.782, 2.782, 0.0], [0.0, 0.0, 3.914806], [2.782, 2.782, 3.914806], [2.782, 0.0, 1.957403], [0.0, 2.782, 1.957403], [2.782, 0.0, 5.872209], [0.0, 2.782, 5.872209]]}, "structure_after_relaxing_A": {"symbols": ["O", "O", "O", "O", "O", "O", "O", "O", "O", "O", "O", "O", "Nb", "Nb", "Nb", "Sb", "Ag", "Ag", "Ag", "Ag"], "cell": [[5.564, 0.0, 0.0], [0.0, 5.564, 0.0], [-0.003472, 0.121783, 7.819189]], "positions": [[1.237987, 1.662608, 7.578851], [4.021168, 1.24235, 0.239901], [1.53936, 4.443433, 7.579288], [4.322541, 4.023175, 0.240338], [0.342865, 0.034192, 1.957275], [2.407006, 2.814076, 1.961419], [1.548137, 1.302168, 4.177238], [4.320849, 1.605887, 3.645149], [1.239679, 4.079896, 4.17404], [4.012392, 4.383615, 3.641951], [5.217663, 0.087592, 5.861914], [3.153522, 2.871707, 5.85777], [0.0, 0.0, 0.0], [2.782, 2.782, 0.0], [-0.001736, 0.060892, 3.909594], [2.780264, 2.842892, 3.909594], [2.770573, 0.032681, 1.941838], [-0.010055, 2.822597, 1.952458], [2.789955, 0.089102, 5.877351], [0.006583, 2.863186, 5.866731]]}}, {"material": "SrTiO₃", "is_an_ordered_model_of_an_alloy": false, "strains_along_the_cell_vectors_in_the_plane_percent": [0.72, 0.72], "principal_strains_in_the_plane_percent": [0.72, 0.72], "strain_along_the_growth_percent": -0.51, "mean_bonds_A": {"Ti–O": 1.962}, "mean_B_O_B_angles_degrees": {"in the plane": 174.6, "across the plane": 172.2}, "electronic_permittivity_r2scan": 5.66, "share_of_exact_exchange": 0.177, "orbitals_of_the_edges_r2scan": {"valence": {"O 2p": 0.995, "Ti 3d": 0.005}, "conduction": {"O 2p": 0.006, "Ti 3d": 0.994}}, "gap_eV": {"r²SCAN": 2.291, "HSE06": 3.366, "dielectric-dependent hybrid": 3.441, "that hybrid with spin–orbit coupling": 3.431}, "structure_before_relaxing_A": {"symbols": ["O", "O", "O", "O", "O", "O", "O", "O", "O", "O", "O", "O", "Ti", "Ti", "Ti", "Ti", "Sr", "Sr", "Sr", "Sr"], "cell": [[5.564, 0.0, 0.0], [0.0, 5.564, 0.0], [0.0, 0.0, 7.778255]], "positions": [[1.2519, 1.5301, -0.194459], [4.0339, 1.2519, 0.194459], [1.5301, 4.3121, -0.194459], [4.3121, 4.0339, 0.194459], [0.278196, 0.0, 1.944564], [2.503804, 2.782, 1.944564], [1.2519, 1.5301, 4.083587], [4.0339, 1.2519, 3.694668], [1.5301, 4.3121, 4.083587], [4.3121, 4.0339, 3.694668], [-0.278196, 0.0, 5.833691], [3.060196, 2.782, 5.833691], [0.0, 0.0, 0.0], [2.782, 2.782, 0.0], [0.0, 0.0, 3.889127], [2.782, 2.782, 3.889127], [2.782, 0.0, 1.944564], [0.0, 2.782, 1.944564], [2.782, 0.0, 5.833691], [0.0, 2.782, 5.833691]]}, "structure_after_relaxing_A": {"symbols": ["O", "O", "O", "O", "O", "O", "O", "O", "O", "O", "O", "O", "Ti", "Ti", "Ti", "Ti", "Sr", "Sr", "Sr", "Sr"], "cell": [[5.564, 0.0, 0.0], [0.0, 5.564, 0.0], [0.0, 0.0, 7.771868]], "positions": [[1.390379, 1.391629, 7.678674], [4.172379, 1.390371, 0.093195], [1.391621, 4.173629, 7.678674], [4.173621, 4.172371, 0.093195], [0.133053, 7.7e-05, 1.942967], [2.648947, 2.782077, 1.942967], [1.390379, 1.391629, 3.979129], [4.172379, 1.390371, 3.79274], [1.391621, 4.173629, 3.979129], [4.173621, 4.172371, 3.79274], [5.430947, -7.7e-05, 5.828901], [2.915053, 2.781923, 5.828901], [-0.0, 0.0, 0.0], [2.782, 2.782, 0.0], [-0.0, 0.0, 3.885934], [2.782, 2.782, 3.885934], [2.781996, -0.000223, 1.942967], [4e-06, 2.781777, 1.942967], [2.782004, 0.000223, 5.828901], [-4e-06, 2.782223, 5.828901]]}}], "superlattice": {"thicknesses_A": {"AgNb₀.₇₅Sb₀.₂₅O₃": 21.5, "SrTiO₃": 25.3}, "atoms_held": [1, 3, 6, 8, 11, 14, 17, 20, 23, 26, 29, 31, 34, 36, 39, 42, 45, 48, 51, 53, 56, 59, 63, 66, 70, 73, 76, 79, 82, 85, 89, 92, 95, 98, 102, 105, 108, 111, 115, 118], "structure_before_relaxing_A": {"symbols": ["O", "O", "O", "O", "O", "O", "O", "O", "O", "O", "O", "O", "O", "O", "O", "O", "O", "O", "O", "O", "O", "O", "O", "O", "O", "O", "O", "O", "O", "O", "O", "O", "O", "Nb", "Nb", "Nb", "Nb", "Nb", "Nb", "Nb", "Nb", "Sb", "Sb", "Sb", "Ag", "Ag", "Ag", "Ag", "Ag", "Ag", "Ag", "Ag", "Ag", "Ag", "Ag", "O", "O", "O", "O", "O", "O", "O", "O", "O", "O", "O", "O", "O", "O", "O", "O", "O", "O", "O", "O", "O", "O", "O", "O", "O", "O", "O", "O", "O", "O", "O", "O", "O", "O", "O", "O", "O", "O", "O", "Ti", "Ti", "Ti", "Ti", "Ti", "Ti", "Ti", "Ti", "Ti", "Ti", "Ti", "Ti", "Ti", "Sr", "Sr", "Sr", "Sr", "Sr", "Sr", "Sr", "Sr", "Sr", "Sr", "Sr", "Sr", "Sr"], "cell": [[5.564, 0.0, 0.0], [0.0, 5.564, 0.0], [-0.009548, 0.334903, 46.761341]], "positions": [[1.231911, 1.875728, 46.521003], [1.237987, 1.662608, 7.578851], [1.234515, 1.784391, 15.39804], [4.017696, 1.364133, 8.05909], [4.014224, 1.485916, 15.878279], [1.533284, 4.656553, 46.52144], [1.53936, 4.443433, 7.579288], [1.535888, 4.565216, 15.398477], [4.319069, 4.144958, 8.059527], [4.315597, 4.266741, 15.878716], [0.342865, 0.034192, 1.957275], [0.339393, 0.155975, 9.776464], [0.335921, 0.277758, 17.595653], [2.407006, 2.814076, 1.961419], [2.403534, 2.935859, 9.780608], [2.400062, 3.057642, 17.599797], [1.548137, 1.302168, 4.177238], [1.544665, 1.423951, 11.996427], [1.541193, 1.545734, 19.815616], [4.320849, 1.605887, 3.645149], [4.317377, 1.72767, 11.464338], [4.313905, 1.849453, 19.283527], [1.239679, 4.079896, 4.17404], [1.236207, 4.201679, 11.993229], [1.232735, 4.323462, 19.812418], [4.012392, 4.383615, 3.641951], [4.00892, 4.505398, 11.46114], [4.005448, 4.627181, 19.280329], [5.217663, 0.087592, 5.861914], [5.214191, 0.209375, 13.681103], [3.153522, 2.871707, 5.85777], [3.15005, 2.99349, 13.676959], [3.146578, 3.115273, 21.496148], [-0.0, -0.0, 0.0], [5.560528, 0.121783, 7.819189], [5.557056, 0.243566, 15.638378], [2.778528, 2.903783, 7.819189], [2.775056, 3.025566, 15.638378], [5.562264, 0.060892, 3.909594], [5.558792, 0.182675, 11.728783], [5.55532, 0.304458, 19.547972], [2.780264, 2.842892, 3.909594], [2.776792, 2.964675, 11.728783], [2.77332, 3.086458, 19.547972], [2.770573, 0.032681, 1.941838], [2.767101, 0.154464, 9.761027], [2.763629, 0.276247, 17.580216], [5.553945, 2.822597, 1.952458], [5.550473, 2.94438, 9.771647], [5.547001, 3.066163, 17.590836], [2.789955, 0.089102, 5.877351], [2.786483, 0.210885, 13.69654], [0.006583, 2.863186, 5.866731], [0.003111, 2.984969, 13.68592], [-0.000361, 3.106752, 21.505109], [1.380831, 1.726532, 23.352543], [1.380831, 1.726532, 31.124411], [1.380831, 1.726532, 38.896279], [4.162831, 1.725274, 23.538932], [4.162831, 1.725274, 31.3108], [4.162831, 1.725274, 39.082668], [4.172379, 1.390371, 0.093195], [1.382073, 4.508532, 23.352543], [1.382073, 4.508532, 31.124411], [1.382073, 4.508532, 38.896279], [4.164073, 4.507274, 23.538932], [4.164073, 4.507274, 31.3108], [4.164073, 4.507274, 39.082668], [4.173621, 4.172371, 0.093195], [0.123505, 0.33498, 25.388704], [0.123505, 0.33498, 33.160572], [0.123505, 0.33498, 40.93244], [2.639399, 3.11698, 25.388704], [2.639399, 3.11698, 33.160572], [2.639399, 3.11698, 40.93244], [1.380831, 1.726532, 27.424866], [1.380831, 1.726532, 35.196734], [1.380831, 1.726532, 42.968602], [4.162831, 1.725274, 27.238477], [4.162831, 1.725274, 35.010345], [4.162831, 1.725274, 42.782213], [1.382073, 4.508532, 27.424866], [1.382073, 4.508532, 35.196734], [1.382073, 4.508532, 42.968602], [4.164073, 4.507274, 27.238477], [4.164073, 4.507274, 35.010345], [4.164073, 4.507274, 42.782213], [5.421399, 0.334826, 21.50277], [5.421399, 0.334826, 29.274638], [5.421399, 0.334826, 37.046506], [5.421399, 0.334826, 44.818374], [2.905505, 3.116826, 29.274638], [2.905505, 3.116826, 37.046506], [2.905505, 3.116826, 44.818374], [5.554452, 0.334903, 23.445737], [5.554452, 0.334903, 31.217605], [5.554452, 0.334903, 38.989473], [2.772452, 3.116903, 23.445737], [2.772452, 3.116903, 31.217605], [2.772452, 3.116903, 38.989473], [2.782, 2.782, -0.0], [5.554452, 0.334903, 27.331671], [5.554452, 0.334903, 35.103539], [5.554452, 0.334903, 42.875407], [2.772452, 3.116903, 27.331671], [2.772452, 3.116903, 35.103539], [2.772452, 3.116903, 42.875407], [2.772448, 0.33468, 25.388704], [2.772448, 0.33468, 33.160572], [2.772448, 0.33468, 40.93244], [5.554456, 3.11668, 25.388704], [5.554456, 3.11668, 33.160572], [5.554456, 3.11668, 40.93244], [2.772456, 0.335126, 21.50277], [2.772456, 0.335126, 29.274638], [2.772456, 0.335126, 37.046506], [2.772456, 0.335126, 44.818374], [5.554448, 3.117126, 29.274638], [5.554448, 3.117126, 37.046506], [5.554448, 3.117126, 44.818374]]}, "structure_after_relaxing_A": {"symbols": ["O", "O", "O", "O", "O", "O", "O", "O", "O", "O", "O", "O", "O", "O", "O", "O", "O", "O", "O", "O", "O", "O", "O", "O", "O", "O", "O", "O", "O", "O", "O", "O", "O", "Nb", "Nb", "Nb", "Nb", "Nb", "Nb", "Nb", "Nb", "Sb", "Sb", "Sb", "Ag", "Ag", "Ag", "Ag", "Ag", "Ag", "Ag", "Ag", "Ag", "Ag", "Ag", "O", "O", "O", "O", "O", "O", "O", "O", "O", "O", "O", "O", "O", "O", "O", "O", "O", "O", "O", "O", "O", "O", "O", "O", "O", "O", "O", "O", "O", "O", "O", "O", "O", "O", "O", "O", "O", "O", "O", "Ti", "Ti", "Ti", "Ti", "Ti", "Ti", "Ti", "Ti", "Ti", "Ti", "Ti", "Ti", "Ti", "Sr", "Sr", "Sr", "Sr", "Sr", "Sr", "Sr", "Sr", "Sr", "Sr", "Sr", "Sr", "Sr"], "cell": [[5.564, 0.0, 0.0], [0.0, 5.564, 0.0], [-0.009548, 0.334903, 46.761341]], "positions": [[1.281742, 1.803974, 46.505313], [1.237987, 1.662608, 7.578851], [1.211579, 1.805745, 15.427591], [4.017696, 1.364133, 8.05909], [3.969399, 1.453486, 15.893484], [1.488892, 4.575333, 46.504683], [1.53936, 4.443433, 7.579288], [1.555353, 4.58269, 15.381197], [4.319069, 4.144958, 8.059527], [4.360734, 4.225384, 15.864814], [0.339954, -0.002168, 1.972739], [0.339393, 0.155975, 9.776464], [0.311191, 0.218349, 17.585615], [2.423713, 2.781475, 1.956036], [2.403534, 2.935859, 9.780608], [2.424754, 3.126036, 17.602849], [1.559236, 1.282455, 4.169192], [1.544665, 1.423951, 11.996427], [1.60001, 1.522241, 19.734324], [4.350862, 1.623778, 3.647816], [4.317377, 1.72767, 11.464338], [4.347194, 1.900399, 19.291639], [1.223024, 4.064049, 4.173324], [1.236207, 4.201679, 11.993229], [1.225804, 4.335885, 19.860447], [3.992674, 4.405623, 3.645007], [4.00892, 4.505398, 11.46114], [3.935824, 4.728557, 19.40007], [5.208388, 0.084516, 5.868096], [5.214191, 0.209375, 13.681103], [3.143888, 2.867232, 5.852414], [3.15005, 2.99349, 13.676959], [3.0835, 3.099201, 21.480917], [0.012289, 0.098691, 0.061812], [5.560528, 0.121783, 7.819189], [5.527688, 0.403985, 15.646096], [2.778528, 2.903783, 7.819189], [2.800761, 3.191881, 15.629923], [5.559922, 0.060627, 3.938004], [5.558792, 0.182675, 11.728783], [5.564918, 0.330359, 19.562592], [2.780785, 2.842515, 3.891852], [2.776792, 2.964675, 11.728783], [2.776162, 3.107691, 19.543139], [2.79767, 0.071297, 1.902756], [2.767101, 0.154464, 9.761027], [2.740376, 0.318038, 17.585346], [5.552111, 2.852895, 1.904491], [5.550473, 2.94438, 9.771647], [5.574318, 3.112455, 17.616715], [2.779684, 0.083612, 5.87271], [2.786483, 0.210885, 13.69654], [-0.000613, 2.856338, 5.862762], [0.003111, 2.984969, 13.68592], [0.002602, 3.064184, 21.668963], [1.368155, 1.76886, 23.350686], [1.380831, 1.726532, 31.124411], [1.415465, 1.664265, 38.884588], [4.087879, 1.681005, 23.639349], [4.162831, 1.725274, 31.3108], [4.207857, 1.73988, 39.08878], [4.042874, 1.23159, 0.10489], [1.408129, 4.576357, 23.365357], [1.382073, 4.508532, 31.124411], [1.346623, 4.448697, 38.888029], [4.173071, 4.525559, 23.60899], [4.164073, 4.507274, 31.3108], [4.123118, 4.524219, 39.091483], [4.287913, 4.00223, 0.110039], [0.158601, 0.360773, 25.398205], [0.123505, 0.33498, 33.160572], [0.14981, 0.313463, 40.930212], [2.607572, 3.146568, 25.390473], [2.639399, 3.11698, 33.160572], [2.616231, 3.087959, 40.929035], [1.368468, 1.766235, 27.443706], [1.380831, 1.726532, 35.196734], [1.363764, 1.718728, 42.990867], [4.138704, 1.726527, 27.230425], [4.162831, 1.725274, 35.010345], [4.166595, 1.706166, 42.747695], [1.400384, 4.549638, 27.449926], [1.382073, 4.508532, 35.196734], [1.39809, 4.503946, 42.983758], [4.193912, 4.50614, 27.232457], [4.164073, 4.507274, 35.010345], [4.164291, 4.489587, 42.738917], [5.342156, 0.405411, 21.480736], [5.41243, 0.34905, 29.277445], [5.421399, 0.334826, 37.046506], [5.349625, 0.291286, 44.806194], [2.91546, 3.127574, 29.27676], [2.905505, 3.116826, 37.046506], [2.972086, 3.093556, 44.816673], [5.546858, 0.217706, 23.480456], [5.554452, 0.334903, 31.217605], [5.55929, 0.410677, 38.981454], [2.774115, 2.993278, 23.465907], [2.772452, 3.116903, 31.217605], [2.767818, 3.192609, 39.000554], [2.772332, 2.909815, 0.056164], [5.556474, 0.242181, 27.3392], [5.554452, 0.334903, 35.103539], [5.552059, 0.438088, 42.850555], [2.766899, 3.024588, 27.335793], [2.772452, 3.116903, 35.103539], [2.780329, 3.222138, 42.897108], [2.765109, 0.250552, 25.418195], [2.772448, 0.33468, 33.160572], [2.773106, 0.404464, 40.92232], [5.550457, 3.030602, 25.366916], [5.554456, 3.11668, 33.160572], [5.556795, 3.187, 40.921851], [2.780012, 0.260875, 21.639034], [2.774914, 0.305499, 29.287031], [2.772456, 0.335126, 37.046506], [2.776746, 0.437207, 44.780658], [5.551307, 3.086337, 29.2799], [5.554448, 3.117126, 37.046506], [5.551166, 3.217957, 44.780182]]}}, "run_times": ["r²SCAN relaxation of a strained layer in the DFT code, 4 runs (20 atoms): 34 to 53 s each on 16 vCPUs (AMD EPYC, Intel Xeon).", "r²SCAN bands and permittivity of a strained layer in the DFT code, 2 runs (20 atoms): 47 to 197 s each on 16 vCPUs (AMD EPYC, Intel Xeon).", "r²SCAN, HSE06, dielectric-dependent hybrid and spin–orbit levels of a strained layer in the DFT code, 2 runs (20 atoms): 70 to 227 s each on 16 vCPUs (AMD EPYC, Intel Xeon).", "r²SCAN relaxation of the superlattice (120 atoms): 543 s on 16 vCPUs (Intel Xeon)."]}